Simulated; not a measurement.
{"formula": "Ta2FeNi9", "space_group": "P4/mmm", "property": "relaxed structure and formation energy", "method": {"name": "r²SCAN", "program": "dft", "known_error": "On magnetic metals in our tests, it missed measured formation enthalpies by 0.08 eV per atom and volumes by 2% on average. Its competing phases and elements may have used any of our builds. Put on one zero, their energies agreed within 0.13 meV per atom in nine of ten, but about one magnetic run in fifty ended in another state."}, "notes": ["A learned potential took the relaxation's first steps, and DFT finished it. No distortion of lower symmetry was looked for, except any that an order of spins or orbitals brings, so the crystal may be unstable against one.", "The values with spin–orbit coupling rest on a further run, with no atom moved and the spins started along c. All the others leave it out.", "The hull is built from a list of measured and predicted phases of these elements, in the same method. Most of those were relaxed by a learned potential and then loosely by DFT, which in a few left the potential's cell as it was.", "In our tests the cohesive energies of 22 transition metals missed by 0.4 eV per atom on average, and a compound carries its elements' errors in proportion.", "The states at the Fermi level are averaged over about 0.1 eV.", "A label such as Ni1 counts that element's sites, in the structure's order.", "The formation energy is relative to bcc Ta, ferromagnetic bcc Fe and ferromagnetic fcc Ni.", "Our list of phases has no other structure of this formula, so none was compared.", "r²SCAN puts the magnetic metals Cr, Fe and Co too low in energy beside many of their compounds, so one that has been made can seem unstable, most of all where that element is among its competing phases. In our tests, the formation energies of CoSb, Co₂P, Zr₂Co, HfCo₂, FeGe, FeSi and Cr₃Si lay about 0.1 to 0.2 eV per atom above measured ones, but those of Pt's alloys with Cr or Fe (CrPt₃, FePt, FePt₃ and Fe₃Pt) lay about as far below.", "r²SCAN can give a metal moments that are too large, or that the real one lacks, and can choose the wrong order."], "values": {"formation_energy_eV_per_atom": -0.201, "energy_above_hull_meV_per_atom": 70, "cohesive_energy_eV_per_atom": 5.41, "band_gap_eV": 0.0, "states_at_fermi_level_per_eV_per_atom": 0.71, "unenhanced_sommerfeld_coefficient_mJ_per_K2_per_mol_of_atoms": 1.68, "density_g_per_cm3": 11.22, "volume_Å3_per_atom": 11.66, "magnetic_order": "ferromagnetic", "kind_of_order_is_decided_in_this_method": true, "net_moment_μB_per_formula_unit": 4.67, "formation_energy_with_spin_orbit_eV_per_atom": -0.205, "band_gap_with_spin_orbit_eV": 0.0, "states_at_fermi_level_with_spin_orbit_per_eV_per_atom": 0.72, "dimensions_of_bonding": 3, "is_polar": false, "nearest_neighbours_Å": {"Fe–Ni": 2.51, "Ni–Ni": 2.51, "Ta–Ni": 2.52}, "neighbours": {"Ta": "12 Ni (4 at 2.52, 4 at 2.55 and 4 at 2.60 Å) [cuboctahedron]", "Fe": "12 Ni (8 at 2.51 and 4 at 2.55 Å) [cuboctahedron]", "Ni1": "8 Ni at 2.51 Å and 4 Fe at 2.55 Å [cuboctahedron]", "Ni2": "8 Ni at 2.55 Å and 4 Ta at 2.60 Å [cuboctahedron]", "Ni3": "8 Ni (4 at 2.55 and 4 at 2.58 Å) and 4 Ta at 2.55 Å [cuboctahedron]", "Ni4": "2 Fe at 2.51 Å, 8 Ni (2 at 2.51, 4 at 2.55 and 2 at 2.58 Å) and 2 Ta at 2.52 Å [cuboctahedron]"}, "shortest_distances_of_other_pairs_Å": {"Ta–Fe": 3.5, "Ta–Ta": 3.61, "Fe–Fe": 3.61}, "lowest_mixture_of_other_formulas": [{"formula": "TaNi3", "space_group": "I4/mmm", "share_of_atoms": 0.667, "formation_energy_eV_per_atom": -0.341, "structure_is_from": "the Materials Project"}, {"formula": "FeNi3", "space_group": "Pm-3m", "share_of_atoms": 0.333, "formation_energy_eV_per_atom": -0.13, "structure_is_from": "the Materials Project"}], "energy_above_that_mixture_meV_per_atom": 70}, "structure": {"cell": {"a": 3.607, "c": 10.757}, "sites": [["Ta", "2g", 0, 0, 0.3256], ["Fe", "1a", 0, 0, 0], ["Ni", "1c", 0.5, 0.5, 0], ["Ni", "2e", 0, 0.5, 0.5], ["Ni", "2h", 0.5, 0.5, 0.3328], ["Ni", "4i", 0, 0.5, 0.1617]], "relaxed_in": "r²SCAN", "before_relaxation": {"source": "a calculated one from the Alexandria database", "space_group": "P4/mmm", "cell": {"a": 3.646, "c": 10.852}, "sites": [["Ta", "2g", 0, 0, 0.3253], ["Fe", "1a", 0, 0, 0], ["Ni", "1c", 0.5, 0.5, 0], ["Ni", "2e", 0, 0.5, 0.5], ["Ni", "2h", 0.5, 0.5, 0.3329], ["Ni", "4i", 0, 0.5, 0.1617]]}}, "run_times": {"relaxation_and_ground_state": ["The learned potential PET-OMat, first guess at the structure, which DFT may not use (12 atoms): 7 s on 4 vCPUs (AMD EPYC).", "r²SCAN single point, 4 runs (12 atoms): from 21 s (256 k-points, light settings) to 43 s (256 k-points, spin-polarised, light settings) on 4 vCPUs (Intel Xeon), summing to 2.0 min.", "r²SCAN single point, 7 runs (spin-polarised): from 10 s (12 atoms, 588 k-points) to 54 s (48 atoms, 64 k-points, light settings) on 16 vCPUs (AMD EPYC), summing to 3.1 min.", "r²SCAN relaxation (12 atoms, 256 k-points, spin-polarised, 6 steps): 38 s on 16 vCPUs (AMD EPYC).", "r²SCAN single point, 2 runs (24 atoms, 128 k-points, spin-polarised, light settings): 17 to 20 s each on 16 vCPUs (AMD EPYC).", "r²SCAN single point with band energies (12 atoms, 784 k-points, bands at 170 k-points, spin-polarised): 44 s on 16 vCPUs (Intel Xeon).", "r²SCAN single point with density of states (12 atoms, 128 k-points, 1,024-point k-mesh for the density of states, spin-polarised): 9 s on 16 vCPUs (AMD EPYC).", "r²SCAN+SOC single point with density of states (12 atoms, 128 k-points, 1,024-point k-mesh for the density of states): 47 s on 16 vCPUs (AMD EPYC).", "Together these used 1.8 vCPU-hours."]}}